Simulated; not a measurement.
{"formula": "Rb2SeI2Br4", "space_group": "I4/m", "property": "relaxed structure and formation energy", "method": {"name": "r²SCAN+rVV10", "program": "dft"}, "notes": ["The values with spin–orbit coupling rest on a further run, with no atom moved. All the others leave it out.", "The hull is built from a list of measured and predicted phases of these elements, in the same method. Most of those were relaxed by a learned potential and then loosely by DFT, which in a few left the potential's cell as it was.", "The formation energy is relative to bcc Rb, trigonal Se, solid I₂ and solid Br₂.", "Our list of phases has no other structure of this formula, so none was compared.", "The gap of a halide in r²SCAN+rVV10 is typically 25 to 35% too narrow, by our tests.", "With spin–orbit coupling a gap in r²SCAN+rVV10 is usually too narrow, so it needn't be nearer the real one than the gap without."], "values": {"formation_energy_eV_per_atom": -0.956, "energy_above_hull_meV_per_atom": 21, "cohesive_energy_eV_per_atom": 2.42, "band_gap_eV": 1.38, "gap_is_direct": false, "least_direct_gap_eV": 1.7, "density_g_per_cm3": 4.35, "volume_Å3_per_atom": 34.9, "magnetic_order": "none", "formation_energy_with_spin_orbit_eV_per_atom": -0.953, "band_gap_with_spin_orbit_eV": 1.19, "least_direct_gap_with_spin_orbit_eV": 1.53, "dimensions_of_bonding": 3, "is_polar": false, "nearest_neighbours_Å": {"Se–Br": 2.59, "Se–I": 2.8, "Rb–Br": 3.65}, "neighbours": {"Rb": "8 Br (4 at 3.65 and 4 at 4.02 Å) and 4 I at 3.79 Å [RbBr₈I₄ cuboctahedron]", "Se": "4 Br at 2.59 Å and 2 I at 2.80 Å [SeBr₄I₂ octahedron]", "I": "1 Se at 2.80 Å and 4 Rb at 3.79 Å", "Br": "1 Se at 2.59 Å and 4 Rb (2 at 3.65 and 2 at 4.02 Å)"}, "lowest_mixture_of_other_formulas": [{"formula": "Rb2SeBr6", "space_group": "Fm-3m", "share_of_atoms": 0.5, "formation_energy_eV_per_atom": -1.057, "structure_is_by_analogy": true}, {"formula": "RbI2Br", "space_group": "Pnma", "share_of_atoms": 0.444, "formation_energy_eV_per_atom": -1.008, "structure_is_by_analogy": true}, {"formula": "Se", "share_of_atoms": 0.056}], "energy_above_that_mixture_meV_per_atom": 21}, "structure": {"cell": {"a": 7.582, "c": 10.926}, "sites": [["Rb", "4d", 0, 0.5, 0.25], ["Se", "2a", 0, 0, 0], ["I", "4e", 0, 0, 0.2564], ["Br", "8h", 0.2159, 0.2644, 0]], "relaxed_in": "r²SCAN+rVV10", "before_relaxation": {"source": "a calculated one, made by putting other elements into a structure from the Materials Project or the Crystallography Open Database and relaxing it with the learned potential PET-OMat", "space_group": "I4/m", "cell": {"a": 7.919, "c": 11.392}, "sites": [["Rb", "4d", 0, 0.5, 0.25], ["Se", "2a", 0, 0, 0], ["I", "4e", 0, 0, 0.2492], ["Br", "8h", 0.1849, 0.2735, 0]]}}, "notes_on_the_results": {"notes": ["DFT reaches this structure both by itself and after a learned potential has taken the relaxation's first steps. No distortion of lower symmetry was looked for, except any that an order of spins or orbitals brings, so the crystal may be unstable against one.", "No moments survive from a start with parallel spins.", "The band gap is indirect, from Γ to the zone-boundary point k = (0.5, 0, 0.5). The least direct gap lies at the zone-boundary point k = (0.5, 0, 0.5). Here k is in the reciprocal axes of the conventional cell."], "on_the_method": {"known_error": "On compounds with a large volume per atom in our tests, it missed measured formation enthalpies by 0.06 eV per atom and volumes by 1.7% on average. Its competing phases and elements may have used any of our builds. Put on one zero, their energies agreed within 0.13 meV per atom in nine of ten, but about one magnetic run in fifty ended in another state."}}, "run_times": {"relaxation_and_ground_state": ["The learned potential PET-MAD, first guess at the structure, which DFT may not use (9 atoms): 12 s on 4 vCPUs (AMD EPYC).", "r²SCAN+rVV10 single point, 4 runs (9 atoms): from 9 s (5×5×5 k-mesh) to 14 s (3×3×3 k-mesh) on 4 vCPUs (Intel Xeon), summing to 45 s.", "r²SCAN+rVV10 relaxation, 2 runs (9 atoms): 14 s (16 k-points, 6 steps) and 17 s (3×3×3 k-mesh, 8 steps) on 4 vCPUs (Intel Xeon).", "r²SCAN+rVV10 single point with band energies (9 atoms, 3×3×3 k-mesh, bands at 54 k-points): 4 s on 16 vCPUs (AMD EPYC).", "r²SCAN+rVV10 single point with band energies (9 atoms, 3×3×3 k-mesh, bands at 29 k-points): 11 s on 4 vCPUs (Intel Xeon).", "r²SCAN+rVV10+SOC single point with band energies, 2 runs (9 atoms, 3×3×3 k-mesh): 4 s (with a search for the band edges over many further k-points) and 11 s (bands at 9 k-points) on 16 vCPUs.", "Together these used 12 vCPU-minutes."]}}